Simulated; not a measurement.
{"formula": "SrLa2O4", "space_group": "Fd-3m", "property": "spin–orbit splittings at the band edges", "method": {"name": "r²SCAN with spin–orbit coupling", "program": "dft", "known_error": "In our tests on 11 semiconductors with no atom heavier than tellurium, r²SCAN's split-off energies were typically 5% under the measured ones (in Carrier and Wei, arXiv:cond-mat/0403409), while its gaps are usually too narrow, and its spin splittings have had only one test against measurement (Sakano et al., arXiv:1205.3005)."}, "notes": ["The bands, and so the gap, were made self-consistent with spin–orbit coupling, with no atom moved.", "The crystal has an inversion, which with time reversal keeps every level twofold, so no band's spins are split.", "The remaining notes are on the crystal's structure and ground state.", "The gap in r²SCAN is typically 20 to 30% too narrow, by our tests."], "caution": "The crystal's structure or ground state is in some doubt; see the notes after the results.", "values": {"r²SCAN_gap_without_the_coupling_eV": 4.25, "r²SCAN_gap_with_the_coupling_eV": 4.23, "valence_top_at": "Γ", "conduction_bottom_at": "Γ", "valence_spin_splitting_meV": 0, "valence_spin_splitting_coefficient_α_eV_Å": 0, "conduction_spin_splitting_meV": 0, "conduction_spin_splitting_coefficient_α_eV_Å": 0}, "structure": {"origin_choice": 2, "cell": {"a": 10.322}, "sites": [["Sr", "8a", 0.125, 0.125, 0.125], ["La", "16d", 0.5, 0.5, 0.5], ["O", "32e", 0.264, 0.264, 0.264]], "relaxed_in": "r²SCAN", "starting_structure": "a calculated one from the Materials Project"}, "ground_state": {"method": "r²SCAN", "program": "dft", "energy_above_hull_meV_per_atom": 72, "magnetic_order": "none"}, "notes_on_the_results": {"notes": ["Without the coupling, the valence edge at Γ is a threefold level. With it, the second pair of levels there lies under 1 meV lower than the first, and the third 11 meV lower. The closest fit to one threefold level has a split-off energy of 11 meV. That doesn't count as a value, since without the coupling another level lies only 220 meV beyond it, and may be among those pairs.", "Without the coupling, the conduction edge isn't a threefold level that lies clear of the other bands, so it gets no split-off energy.", "The remaining notes are on the crystal's structure and ground state.", "Another structure of this formula, one from the Materials Project in space group Pnma, lies 30 meV per atom below the crystal."]}, "run_times": {"this_property": ["r²SCAN+SOC single point with band energies (14 atoms, 4×4×4 k-mesh, with a search for the band edges): 29 s on 16 vCPUs (AMD EPYC)."]}}